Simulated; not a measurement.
{"formula": "RhBi", "space_group": "Pnma", "property": "optical response and colour of a metal", "method": {"name": "r²SCAN", "program": "dft", "known_error": "In our tests on 21 metals, its reflectance near 633 nm missed the measured one by 4 percentage points in the median, but by 19 to 28 in copper, TiN and AuAl₂, and in an earlier test by 38 in VN."}, "notes": ["The spectrum is that of independent particles, without local fields or spin–orbit coupling. The free electrons' damping isn't calculated, but taken as 0.1 eV. The transitions between bands are smeared by 0.1 eV, and their lifetimes, which would smooth peaks and dips, are left out.", "A reflectance is a flat surface's at normal incidence, and the colour is that of its mirror reflection in daylight. They and ε are means over polarisations. The film is free-standing and has that mean ε, and the sunlight is AM1.5G. The sphere is far smaller than the wavelength, and a value for a range is a mean over photon energy. The dip is the lowest clear local minimum from 390 to 750 nm, and its place is only rough.", "The lowest plasmon is taken as the first energy at which ε₁ rises through zero with an ε₂ under 2, or under 5 if that zero is sharp. The strongest peak of energy loss can lie far higher. Over 8 eV ε₁ often grazes zero, so the plasmon can be many eV wide, and another zero could have counted. Its energy hasn't been tested against measurement."], "caution": "The crystal's structure or ground state is in some doubt; see the notes after the results.", "structure": {"cell": {"a": 6.216, "b": 4.014, "c": 6.586}, "sites": [["Rh", "4c", 0.0057, 0.25, 0.1951], ["Bi", "4c", 0.2014, 0.25, 0.5936]], "relaxed_in": "r²SCAN", "starting_structure": "a calculated one from the Alexandria database"}, "values": {"unscreened_plasma_energy_of_free_electrons_eV": 3.39, "least_unscreened_plasma_energy_over_polarisations_eV": 3.02, "polarisation_of_plasmon_and_onset": "along b", "lowest_plasmon_eV": 17.72, "interband_onset_eV": null, "reflectance_percent": {"450 nm": 47, "550 nm": 50, "633 nm": 54, "650 nm": 55}, "permittivity_at_633_nm": {"ε1": 1.4, "ε2": 20}, "dip_in_reflectance": {"wavelength_nm": 460, "reflectance_percent": 47}, "interband_ε2": {"0.5 eV": 44, "0.75 eV": 42, "1 eV": 31, "1.25 eV": 29, "1.5 eV": 31, "2 eV": 19, "3 eV": 17, "5 eV": 10}, "colour_CIELAB": {"L*": 76, "a*": 1, "b*": 3, "C*": 3}, "sunlight_absorbed_by_an_opaque_piece_percent": 45, "daylight_through_a_10_nm_film_percent": 24, "width_of_hyperbolic_range_eV": 0.0, "absorption_of_a_small_sphere_in_water_um2_per_um3": {"400 to 700 nm": 13, "700 to 1350 nm": 4.2}, "mean_interband_ε2_from_800_to_2500_nm": 35}, "ground_state": {"method": "r²SCAN", "program": "dft", "energy_above_hull_meV_per_atom": 16, "magnetic_order": "none"}, "notes_on_the_results": {"notes": ["The free electrons' plasma energy is 3.39 eV (3.0 along a, 3.9 along b and 3.2 along c). The plasmon is given for light polarised along b, where the crystal conducts best. That polarisation's ε₁ first rises through zero at 2.49 eV, but with an ε₂ of 13 that is too damped to count as a plasmon. The lowest zero that is sharp, or has little loss, is the plasmon at 17.72 eV.", "For light polarised along b, the ε₂ of the transitions between bands is already over 1 at 0.3 eV, the lowest energy that is looked at, so no onset is given. A clear window, in which it stays under 1 just above the plasmon, is looked for only where the plasmon lies under 5 eV.", "At 633 nm, by axis, ε is 7.9 + 21i along a, −5.9 + 18i along b and 2.4 + 19i along c. Depending on the polarisation, it reflects 50% along a, 59% along b and 51% along c, a contrast of 9 points.", "The absorption of a small sphere of it in water has no strong, clear peak between 0.5 and 5 eV, but rises to 52 μm² per μm³ by 5 eV. The sphere's plasmon needs ε₁ near −3.5 and a small ε₂.", "From 0.42 eV to 2.49 eV, ε₁ is negative for one polarisation and positive for another, and that is the widest of several such stretches. But to count as hyperbolic it has to be larger in size than ε₂ in both, and no such range is 0.05 eV wide. Within that stretch it comes nearest at 1.90 eV, where ε is 7.7 + 22i along a, −6.7 + 19i along b and 2.1 + 20i along c.", "The remaining notes are on the crystal's structure and ground state.", "Started from a learned potential's guess instead, DFT relaxes the crystal into another form, with space group Pnma and 21.00 Å³ per atom, which is 16 meV per atom lower.", "The crystal lies 16 meV per atom above another structure of this formula, a measured one (COD 9008914) in space group P6_3/mmc."]}, "run_times": {"this_property": ["r²SCAN single point with independent-particle optics (8 atoms, 400 k-points, 200-point k-mesh for the optics, 134 bands, k·p interpolation between the k-points): 1.7 min on 4 vCPUs (AMD EPYC)."]}}